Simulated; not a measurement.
{"formula": "Fe2P2O7", "space_group": "P-1", "property": "relaxed structure and formation energy", "method": {"name": "r²SCAN+U (U = 2.5 eV on Fe)", "program": "dft", "known_error": "On oxides and halides with a U in our tests, it missed measured formation enthalpies by 0.03 eV per atom and volumes by 1% on average. Its competing phases and elements may have used one too. Put on one zero, their energies agreed within 0.13 meV per atom in nine of ten, but about one magnetic run in fifty ended in another state."}, "notes": ["A learned potential took the relaxation's first steps, and DFT finished it. No distortion of lower symmetry was looked for, except any that an order of spins or orbitals brings, so the crystal may be unstable against one.", "The hull is built from a list of measured and predicted phases of these elements, in the same method. Most of those were relaxed by a learned potential and then loosely by DFT, which in a few left the potential's cell as it was.", "The energies of the metals with a U, and of O₂, F₂ and Cl₂, each have a shift that is fitted to measured formation enthalpies.", "A label such as O1 counts that element's sites, in the structure's order.", "The formation energy is relative to Fe's fitted energy, black P (measured enthalpies usually start from red P or else from white P, which lies higher) and O₂'s fitted energy.", "Its gap is called direct or indirect in the zone of the magnetic cell, which is twice as large as the crystal's primitive cell and folds its bands.", "In our tests on oxides, the gap in r²SCAN with a U missed measured ones by 0.5 eV on average, and was about as often too wide as too narrow.", "r²SCAN+U can choose the wrong magnetic order, or give one to a crystal that really has none."], "caution": "Some of these results are doubtful; see the notes after them.", "values": {"formation_energy_eV_per_atom": -2.227, "energy_above_hull_meV_per_atom": 0, "band_gap_eV": 3.49, "gap_is_direct": false, "least_direct_gap_eV": 3.54, "density_g_per_cm3": 3.85, "volume_Å3_per_atom": 11.21, "magnetic_order": "antiferromagnetic", "kind_of_order_is_decided_in_this_method": true, "net_moment_μB_per_formula_unit": 0.0, "dimensions_of_bonding": 3, "is_polar": false, "nearest_neighbours_Å": {"P–O": 1.52, "Fe–O": 2.01}, "neighbours": {"Fe": "6 O (5 at 2.01 to 2.18 and 1 at 2.49 Å)", "P": "4 O (3 at 1.52 and 1 at 1.58 Å)", "O1": "2 P at 1.58 Å (180° apart)", "O2": "1 P at 1.52 Å and 2 Fe at 2.07 and 2.17 Å", "O3": "1 P at 1.52 Å and 2 Fe at 2.01 and 2.49 Å", "O4": "1 P at 1.52 Å and 2 Fe at 2.16 and 2.18 Å"}, "shortest_distances_of_other_pairs_Å": {"Fe–Fe": 3.24}, "lowest_mixture_of_other_formulas": [{"formula": "Fe3(PO4)2", "space_group": "P2_1/c", "share_of_atoms": 0.591, "formation_energy_eV_per_atom": -2.156, "structure_is_from": "the Materials Project"}, {"formula": "FeP2O6", "space_group": "C2/c", "share_of_atoms": 0.409, "formation_energy_eV_per_atom": -2.291, "structure_is_from": "the Materials Project"}], "energy_above_that_mixture_meV_per_atom": -16}, "measured": ["Measured at an unlisted temperature: a = 4.495 Å, b = 5.258 Å, c = 5.485 Å, α = 103.65°, β = 97.97° and γ = 99.02° (Henry et al., Journal of Applied Crystallography, 2003; COD 2300034). The relaxed volume is 0.8% larger. In the measured cell, the relaxed fractional coordinates put every atom within 0.03 Å of its measured place.", "Measured: volume 11.12 Å³/atom (diffraction)."], "structure": {"cell": {"a": 4.503, "b": 5.253, "c": 5.525, "alpha": 103.7, "beta": 97.93, "gamma": 99.09}, "sites": [["Fe", "2i", 0.4826, 0.318, 0.6991], ["P", "2i", 0.0914, 0.784, 0.7868], ["O", "1a", 0, 0, 0], ["O", "2i", 0.2126, 0.3812, 0.3698], ["O", "2i", 0.2757, 0.9351, 0.6355], ["O", "2i", 0.2786, 0.6223, 0.9195]], "relaxed_in": "r²SCAN+U (U = 2.5 eV on Fe)", "before_relaxation": {"source": "a measured one from the Crystallography Open Database", "space_group": "P-1", "cell": {"a": 4.495, "b": 5.258, "c": 5.485, "alpha": 103.65, "beta": 97.97, "gamma": 99.02}, "sites": [["Fe", "2i", 0.483, 0.3197, 0.6995], ["P", "2i", 0.0899, 0.7878, 0.789], ["O", "1a", 0, 0, 0], ["O", "2i", 0.2148, 0.3795, 0.3701], ["O", "2i", 0.2741, 0.9379, 0.6405], ["O", "2i", 0.2782, 0.6272, 0.9218]]}}, "notes_on_the_results": {"notes": ["Through its 6 O, Fe shares edges with 3 Fe, and corners with 6 P. Through its 4 O, P shares corners with 6 Fe and 1 P (P–O–P 180°).", "Another structure of this formula, a measured one (COD 4000291) in space group P2_1/c, lies 3 meV per atom below the crystal, which counts as a tie, and has nearly the same volume.", "The relaxed crystal is itself among the listed phases, one from the Materials Project, and the Materials Project or the COD lists a sample in its space group.", "Occupations of the d shells' natural orbitals, out of 1 for each spin, with U = 2.5 eV on Fe: Fe, majority 1.00 × 4, 0.99 and minority 0.99, 0.10, 0.06, 0.03 × 2.", "The electrons with a U may settle in several states, and this is the lowest that a search found in this cell."]}, "run_times": {"relaxation_and_ground_state": ["r²SCAN+U single point, 10 runs: from 5 s (11 atoms, 80 k-points, light settings) to 20 s (11 atoms, 96 k-points, spin-polarised) on 4 vCPUs, summing to 1.9 min.", "r²SCAN+U single point, 17 runs (spin-polarised): from 5 s (22 atoms, 40 k-points, light settings) to 29 s (22 atoms, 180 k-points) on 16 vCPUs, summing to 3.2 min.", "r²SCAN+U search for the lowest filling of the orbitals, 2 runs (spin-polarised, light settings): 11 s (22 atoms, 16 k-points) and 17 s (11 atoms, 24 k-points) on 4 vCPUs (AMD EPYC).", "r²SCAN+U relaxation (11 atoms, 96 k-points, spin-polarised, 8 steps): 13 s on 16 vCPUs (AMD EPYC).", "r²SCAN+U single point with band energies, 2 runs (22 atoms, 180 k-points, spin-polarised): 24 s (bands at 61 k-points) and 34 s (bands at 147 k-points) on 16 vCPUs (AMD EPYC).", "Together these used 79 vCPU-minutes."]}}